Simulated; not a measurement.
{"formula": "Zr3Ru3Ge2B", "space_group": "P-62m", "property": "electric field gradients and quadrupole couplings", "method": {"name": "r²SCAN", "program": "our DFT code", "known_error": "In our tests on 74 crystals, 83 quadrupole couplings of various elements lay typically 10% from the measured ones, and within 25% four times in five, though small ones can be far off."}, "notes": ["The gradients are for atoms at rest. Vzz is the tensor's principal value of largest size. A coupling is the size of eQVzz/h, for the isotope's tabulated quadrupole moment Q (Stone, IAEA, INDC(NDS)-0833, 2021)."], "caution": "Some of these results are doubtful; see the notes after them.", "structure": {"cell": {"a": 6.767, "c": 3.492}, "sites": [["Zr", "3f", 0.3867, 0, 0], ["Ru", "3g", 0.7698, 0, 0.5], ["Ge", "2d", "1/3", "2/3", 0.5], ["B", "1a", 0, 0, 0]], "relaxed_in": "r²SCAN", "starting_structure": "a calculated one, made by putting other elements into a structure from the Materials Project or the Crystallography Open Database and relaxing it with the learned potential PET-OMat"}, "values": {"sites": {"Zr": {"Vzz_1e21_V_per_m2": 1.88, "asymmetry": 0.35, "isotope": "91Zr", "quadrupole_coupling_size_MHz": 7.99, "highest_NQR_line_MHz": 2.34}, "Ru": {"Vzz_1e21_V_per_m2": 5.24, "asymmetry": 0.67, "isotope": "101Ru", "quadrupole_coupling_size_MHz": 58.3, "highest_NQR_line_MHz": 16.3}, "Ge": {"Vzz_1e21_V_per_m2": -0.3, "asymmetry": 0.0, "isotope": "73Ge", "quadrupole_coupling_size_MHz": 1.4, "highest_NQR_line_MHz": 0.233}, "B": {"Vzz_1e21_V_per_m2": -0.21, "asymmetry": 0.0, "Vzz_axis": "along c", "isotope": "11B", "quadrupole_coupling_size_MHz": 0.208, "highest_NQR_line_MHz": 0.104}}}, "ground_state": {"method": "r²SCAN", "program": "our DFT code", "energy_above_hull_meV_per_atom": 13, "magnetic_order": "none"}, "repeats": [{"of": "a calculation of field gradients", "report": ["Electric field gradients at B, by VASP in r²SCAN, for the crystal at rest. Vzz is the tensor's principal value of largest size, in 10²¹ V/m², and η its asymmetry. C_Q is the size of eQVzz/h, for ¹¹B, which has spin 3/2 and Q = +40.59 mb. Every atom is held where it was in our DFT code's calculation of the field gradients.", "B: Vzz = −0.25 along c and η = 0, so ¹¹B has C_Q = 0.246 MHz and its NQR line at 0.123 MHz.", "Vzz at other sites: Zr +2.03, Ru +6.13, Ge −0.60.", "In our tests in r²SCAN, gradients of under 10²¹ V/m² differed between the two codes by 0.09 × 10²¹ or more at one site in ten.", "The number of sites follows from the structure, which the repeat holds, so it isn't checked."]}], "notes_on_the_results": {"notes": ["By Löwdin's projections, B's p orbital along the axis of Vzz holds 0.87 electrons, and the two across it 0.88 each on average. These counts move charge from anions to cations, so they compare only between sites with like neighbours, and to about 0.03 electron. In our tests an imbalance of under 0.2 electron followed the gradient poorly.", "At Zr, Ru and Ge, a coarser mesh of k-points may change the gradient by up to a quarter, or by 0.04 × 10²¹ V/m² where it is small."]}, "run_times": {"this_property": ["Our DFT code, r²SCAN single point with electric field gradients (9 atoms, 3,312 k-points): 20 s on 16 vCPUs (AMD EPYC).", "Our DFT code, r²SCAN single point with electric field gradients (9 atoms, 1,800 k-points): 41 s on 4 vCPUs (AMD EPYC).", "Our DFT code, r²SCAN single point (9 atoms, 896 k-points): 40 s on 4 vCPUs (AMD EPYC).", "Together these used 11 vCPU-minutes."]}}